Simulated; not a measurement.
{"material": "amorphous Sc₀.₆Ti₀.₄O₁.₇ on monolayer MoS₂", "family": "amorphous insulators on monolayer channels", "design": {"channel": "MoS2", "host": "Sc", "guest": "Ti", "share": 0.4, "nitrogen": 0}, "what": "one periodic stack of amorphous Sc₀.₆Ti₀.₄O₁.₇ and monolayer MoS₂, with two interfaces", "formula": "Mo12Sc26Ti17H8O77S24", "method": "A stack is periodic, with one perfect trigonal prismatic sheet of 12 formula units between the two faces of a film of the insulator. The film was melted and quenched alone by the learned potential PET-MAD, with every mass set to 25 u, and four hydrogens on each face, which extra anions balance (two H₂O in an oxide). Restraints kept it within 21 Å, the anions apart, and each hydrogen on an anion near its face. That potential, with D3's dispersion, laid the sheet on the film and set the stack's height. Then r²SCAN+rVV10 relaxed its atoms for up to about eight steps at Γ, and r²SCAN at one other k-point lined up the sheet and the film's middle by the potentials at their atoms. The insulator's edges are medians over 6 cells of the glass alone, which PET-MAD quenched and r²SCAN relaxed. They are from PBE0 with 1/ε∞ of exact exchange, in one snapshot of PET-MAD's zero-point and 300 K vibrations. The sheet is cut from the 2H crystal, as r²SCAN+rVV10 relaxes that. Its edges are the free sheet's in HSE06, each moved as spin–orbit coupling moves r²SCAN's. The code is our DFT code, but for the crystal, the spin–orbit shifts and the glass's ε∞, which are VASP's.", "check_against_measurements": {"summary": "This method failed its check, against 20 barriers for holes by photoemission on MoS₂ and WS₂ of one or more layers. A change of insulator was 1.31 eV off (root mean square), where 0.5 was allowed and predicting no change gives 1.28. The values were 1.0 eV off, and the worst, one each of TiO₂ and ZnO, 2.5 eV. Three changes of channel on silica were 0.95 eV off, against 0.57. Six conduction edges by internal photoemission were from 0.4 eV too low to 1.4 eV too high. These figures are from before hydrogen was tethered to the anions in the melt. The channel's gap, which the barrier for electrons subtracts, is unchecked, as are the density, the permittivity and the bonds.", "properties": {}}, "caveats": ["The barriers rest on the dipoles of the film's faces, which the potential and the assumed amount of hydrogen set, and the standard errors leave that out. The potential feels no long-range field, and nothing keeps a film unpolarised. So a stack's barriers are for the film's middle, between faces whose own can differ by 2 eV. An insulator that is grown on a sheet may meet it quite differently, and its screening of the sheet's gap isn't included.", "A stack has a gap if r²SCAN gives it over 0.3 eV at its one k-point. The others are averaged in, and the mean is unsound if they are the majority.", "By our own rule, a cell is partly crystallised if its cations' strongest Bragg peak is over half a perfect crystal's. Glassy ones have 0.15 to 0.4 of it, and some lie between.", "The hybrid's gaps of these glasses can miss those of real films by about 2 eV either way. Silica's is 9.9 eV against a measured 8.9 (Afanas'ev and Stesmans, 2000).", "The quick quench leaves defects in some films, such as molecules of water, or silicon with under four anions."], "this_stack": {"electron_barrier_ev": 1.547, "hole_barrier_ev": 1.597, "r2scan_gap_at_one_k_point_ev": 2.103}, "mean_of_all_stacks": {"electron_barrier_ev": 1.557, "hole_barrier_ev": 1.588, "percent_with_a_gap": 100.0}, "partly_crystallised": false, "strongest_bragg_peak_of_the_cations": 0.243, "closest_pair_across_without_hydrogen": {"atoms": "S–O", "angstrom": 2.77}, "hydrogens_on_no_anion": 0, "oxygens_with_two_or_more_hydrogens": 0, "quench_ps": 13.8, "structure_from_learned_potential": {"lattice_angstrom": [[11.0, 0.0, 0.0], [-5.5, 9.526, 0.0], [0.0, 0.0, 23.431]], "sites_fractional": [["Mo", 0.176, 0.6778, 0.063], ["S", 0.8423, 0.3458, 0.9979], ["S", 0.8422, 0.3446, 0.1313], ["Mo", 0.3451, 0.012, 0.0613], ["S", 0.0074, 0.676, 0.9973], ["S", 0.0103, 0.6797, 0.1299], ["Mo", 0.177, 0.1787, 0.0635], ["S", 0.8413, 0.8438, 0.9973], ["S", 0.8437, 0.8453, 0.1298], ["Mo", 0.3422, 0.5112, 0.0643], ["S", 0.0092, 0.179, 0.9976], ["S", 0.0075, 0.1787, 0.1289], ["Mo", 0.5095, 0.8443, 0.0634], ["S", 0.1763, 0.5106, 0.9974], ["S", 0.1759, 0.5132, 0.1301], ["Mo", 0.5101, 0.346, 0.0643], ["S", 0.1759, 0.0122, 0.9963], ["S", 0.1796, 0.0104, 0.1269], ["Mo", 0.6752, 0.6767, 0.0642], ["S", 0.3437, 0.3459, 0.9979], ["S", 0.3418, 0.3442, 0.1306], ["Mo", 0.8414, 0.0106, 0.0635], ["S", 0.5085, 0.6765, 0.9979], ["S", 0.5087, 0.6784, 0.1305], ["Mo", 0.6772, 0.1789, 0.0639], ["S", 0.3434, 0.8431, 0.996], ["S", 0.3431, 0.8469, 0.1282], ["Mo", 0.8417, 0.5108, 0.0647], ["S", 0.5128, 0.1816, 0.9968], ["S", 0.5097, 0.178, 0.129], ["Mo", 0.0092, 0.8439, 0.0629], ["S", 0.6765, 0.5106, 0.9982], ["S", 0.676, 0.512, 0.1312], ["Mo", 0.0087, 0.3465, 0.064], ["S", 0.6761, 0.0119, 0.9974], ["S", 0.6764, 0.0115, 0.1302], ["O", 0.1944, 0.4161, 0.5245], ["Ti", 0.3067, 0.6148, 0.5657], ["O", 0.7891, 0.1162, 0.7174], ["O", 0.1533, 0.9999, 0.7652], ["O", 0.8165, 0.7057, 0.296], ["Sc", 0.3307, 0.8935, 0.6259], ["Ti", 0.1838, 0.0644, 0.2743], ["Sc", 0.8346, 0.4074, 0.4281], ["O", 0.6556, 0.2704, 0.6951], ["Ti", 0.7813, 0.4318, 0.7317], ["O", 0.656, 0.3654, 0.4786], ["Sc", 0.5229, 0.3189, 0.6514], ["O", 0.3467, 0.0524, 0.2443], ["O", 0.9047, 0.2511, 0.3141], ["O", 0.6309, 0.4917, 0.7056], ["Sc", 0.8839, 0.3221, 0.5485], ["O", 0.4027, 0.863, 0.364], ["O", 0.9414, 0.4046, 0.7336], ["Sc", 0.6528, 0.1204, 0.6436], ["O", 0.0212, 0.0416, 0.3257], ["O", 0.2021, 0.9926, 0.6219], ["O", 0.9915, 0.3556, 0.6298], ["O", 0.2805, 0.4695, 0.6269], ["Sc", 0.1047, 0.6863, 0.5119], ["O", 0.8611, 0.5583, 0.3713], ["O", 0.2672, 0.6246, 0.8585], ["O", 0.9022, 0.6086, 0.6883], ["O", 0.4805, 0.6088, 0.5386], ["Ti", 0.2307, 0.0502, 0.5421], ["O", 0.0998, 0.3447, 0.2501], ["O", 0.4038, 0.4772, 0.4405], ["O", 0.9573, 0.7205, 0.54], ["O", 0.7595, 0.6848, 0.6093], ["O", 0.9942, 0.9524, 0.5674], ["Ti", 0.5987, 0.9024, 0.3514], ["Sc", 0.1484, 0.091, 0.6884], ["O", 0.713, 0.0564, 0.3847], ["O", 0.6568, 0.767, 0.373], ["O", 0.2687, 0.5912, 0.7307], ["Sc", 0.3885, 0.3877, 0.5236], ["Ti", 0.091, 0.4496, 0.3187], ["Sc", 0.3141, 0.4272, 0.7133], ["O", 0.9624, 0.8323, 0.3926], ["Sc", 0.6362, 0.5547, 0.8078], ["O", 0.9482, 0.8758, 0.686], ["O", 0.5576, 0.0115, 0.2866], ["O", 0.1767, 0.8947, 0.3169], ["O", 0.5244, 0.0816, 0.468], ["O", 0.3396, 0.1646, 0.3875], ["Ti", 0.9619, 0.2583, 0.7029], ["O", 0.437, 0.7847, 0.5939], ["O", 0.4762, 0.1293, 0.6056], ["O", 0.8017, 0.7192, 0.7692], ["O", 0.0815, 0.6675, 0.7808], ["O", 0.5264, 0.8174, 0.7908], ["O", 0.7045, 0.3822, 0.2756], ["O", 0.2747, 0.245, 0.2877], ["Ti", 0.7455, 0.6814, 0.6899], ["O", 0.2354, 0.2228, 0.5715], ["Sc", 0.6973, 0.0301, 0.4786], ["Sc", 0.1207, 0.0678, 0.405], ["O", 0.9344, 0.4952, 0.5019], ["O", 0.3419, 0.2638, 0.6895], ["O", 0.0627, 0.0466, 0.2213], ["O", 0.8412, 0.2381, 0.4636], ["Ti", 0.6993, 0.5097, 0.3197], ["Sc", 0.0058, 0.7992, 0.6211], ["O", 0.539, 0.8434, 0.4473], ["O", 0.6602, 0.2527, 0.3803], ["Sc", 0.6134, 0.7607, 0.5949], ["O", 0.3114, 0.7594, 0.2503], ["Ti", 0.8847, 0.0241, 0.5866], ["Ti", 0.8346, 0.848, 0.3382], ["Sc", 0.9498, 0.1178, 0.2615], ["O", 0.7308, 0.6581, 0.4792], ["Ti", 0.5114, 0.2414, 0.421], ["Sc", 0.569, 0.6735, 0.4552], ["O", 0.7263, 0.9633, 0.6322], ["O", 0.1214, 0.2757, 0.7352], ["O", 0.9058, 0.0131, 0.4345], ["O", 0.1448, 0.7483, 0.4238], ["Sc", 0.9028, 0.8547, 0.4869], ["Ti", 0.378, 0.6495, 0.7961], ["O", 0.736, 0.3569, 0.5835], ["O", 0.497, 0.958, 0.6824], ["O", 0.2653, 0.5018, 0.3464], ["O", 0.5297, 0.5145, 0.2929], ["Sc", 0.0132, 0.7894, 0.7508], ["Ti", 0.5732, 0.2168, 0.5377], ["Ti", 0.0421, 0.7256, 0.3618], ["O", 0.0189, 0.1438, 0.6455], ["O", 0.2782, 0.9009, 0.5338], ["Sc", 0.9354, 0.193, 0.3999], ["O", 0.0266, 0.4232, 0.3964], ["Sc", 0.7551, 0.5403, 0.5413], ["Ti", 0.359, 0.9103, 0.2928], ["Ti", 0.1321, 0.3055, 0.5923], ["O", 0.0814, 0.6043, 0.3065], ["O", 0.6041, 0.7235, 0.6848], ["O", 0.6859, 0.1246, 0.5542], ["O", 0.7255, 0.4339, 0.801], ["O", 0.1481, 0.263, 0.409], ["O", 0.5418, 0.4061, 0.5741], ["O", 0.7649, 0.9476, 0.2935], ["O", 0.9617, 0.1847, 0.5459], ["Sc", 0.0979, 0.5907, 0.693], ["Sc", 0.7048, 0.2112, 0.306], ["Sc", 0.3692, 0.3799, 0.3526], ["O", 0.1601, 0.6413, 0.593], ["O", 0.5643, 0.4142, 0.3785], ["O", 0.1272, 0.9863, 0.4786], ["Sc", 0.3717, 0.8707, 0.4515], ["O", 0.6407, 0.6197, 0.8831], ["Sc", 0.2136, 0.4707, 0.4365], ["O", 0.7455, 0.8945, 0.5286], ["O", 0.161, 0.7926, 0.6801], ["O", 0.2777, 0.6605, 0.4877], ["O", 0.4342, 0.5167, 0.785], ["Sc", 0.6276, 0.9069, 0.7193], ["O", 0.3953, 0.2007, 0.501], ["H", 0.5304, 0.5699, 0.261], ["H", 0.1913, 0.3644, 0.2371], ["H", 0.2144, 0.6882, 0.2625], ["H", 0.4182, 0.1204, 0.2192], ["H", 0.2962, 0.6818, 0.8923], ["H", 0.7001, 0.7015, 0.9051], ["H", 0.098, 0.6224, 0.8127], ["H", 0.2423, 0.0378, 0.7842]]}, "structure_after_r2scan": {"lattice_angstrom": [[11.0, 0.0, 0.0], [-5.5, 9.526, 0.0], [0.0, 0.0, 23.431]], "sites_fractional": [["Mo", 0.1895, 0.6913, 0.0603], ["S", 0.856, 0.3586, 0.9941], ["S", 0.8559, 0.3571, 0.128], ["Mo", 0.3568, 0.0244, 0.0583], ["S", 0.0215, 0.6892, 0.9938], ["S", 0.0236, 0.6925, 0.1274], ["Mo", 0.189, 0.1907, 0.06], ["S", 0.8546, 0.8564, 0.9933], ["S", 0.856, 0.8569, 0.1266], ["Mo", 0.3554, 0.5242, 0.061], ["S", 0.0221, 0.1915, 0.9936], ["S", 0.0209, 0.1908, 0.1262], ["Mo", 0.5227, 0.8575, 0.0605], ["S", 0.1891, 0.5238, 0.9942], ["S", 0.1889, 0.5253, 0.1274], ["Mo", 0.5227, 0.3581, 0.0608], ["S", 0.1886, 0.0245, 0.9924], ["S", 0.1918, 0.0235, 0.1244], ["Mo", 0.6886, 0.69, 0.0605], ["S", 0.3564, 0.3586, 0.994], ["S", 0.3547, 0.3565, 0.1275], ["Mo", 0.8554, 0.0236, 0.06], ["S", 0.5216, 0.6902, 0.9942], ["S", 0.5225, 0.691, 0.1276], ["Mo", 0.6902, 0.1913, 0.0606], ["S", 0.3564, 0.8558, 0.9927], ["S", 0.3565, 0.8598, 0.1259], ["Mo", 0.8556, 0.5241, 0.0615], ["S", 0.5252, 0.1935, 0.9933], ["S", 0.5218, 0.1898, 0.1264], ["Mo", 0.0225, 0.8573, 0.0596], ["S", 0.6898, 0.5235, 0.9945], ["S", 0.6886, 0.5243, 0.1279], ["Mo", 0.0221, 0.3582, 0.0606], ["S", 0.689, 0.0243, 0.9938], ["S", 0.69, 0.0243, 0.1273], ["O", 0.1835, 0.4088, 0.5254], ["Ti", 0.2976, 0.6083, 0.5671], ["O", 0.7876, 0.1116, 0.7188], ["O", 0.1464, 0.9986, 0.767], ["O", 0.8097, 0.7033, 0.2985], ["Sc", 0.3319, 0.8923, 0.6279], ["Ti", 0.1785, 0.0609, 0.274], ["Sc", 0.8297, 0.402, 0.4287], ["O", 0.658, 0.2689, 0.695], ["Ti", 0.782, 0.4286, 0.733], ["O", 0.6488, 0.3572, 0.4796], ["Sc", 0.5248, 0.3166, 0.6515], ["O", 0.3428, 0.052, 0.2444], ["O", 0.8979, 0.2471, 0.3134], ["O", 0.6312, 0.4883, 0.7074], ["Sc", 0.8799, 0.3144, 0.5481], ["O", 0.4054, 0.8606, 0.3637], ["O", 0.943, 0.4023, 0.7343], ["Sc", 0.6558, 0.1189, 0.6437], ["O", 0.0116, 0.0383, 0.3265], ["O", 0.2023, 0.9897, 0.6234], ["O", 0.9773, 0.339, 0.6295], ["O", 0.2685, 0.4639, 0.6285], ["Sc", 0.0994, 0.6816, 0.5117], ["O", 0.8563, 0.5546, 0.3723], ["O", 0.2668, 0.6288, 0.8597], ["O", 0.903, 0.606, 0.691], ["O", 0.4713, 0.6023, 0.5399], ["Ti", 0.2249, 0.0443, 0.5431], ["O", 0.0969, 0.3408, 0.2506], ["O", 0.3949, 0.4708, 0.4414], ["O", 0.9515, 0.7147, 0.5409], ["O", 0.758, 0.6812, 0.6105], ["O", 0.998, 0.9487, 0.5687], ["Ti", 0.599, 0.9033, 0.3438], ["Sc", 0.1525, 0.0904, 0.6891], ["O", 0.7043, 0.0469, 0.3843], ["O", 0.6486, 0.768, 0.3732], ["O", 0.274, 0.594, 0.7331], ["Sc", 0.3857, 0.3825, 0.5252], ["Ti", 0.0865, 0.447, 0.3188], ["Sc", 0.3151, 0.4273, 0.7136], ["O", 0.9567, 0.8299, 0.3932], ["Sc", 0.6341, 0.5494, 0.8078], ["O", 0.9454, 0.8696, 0.6863], ["O", 0.5521, 0.0138, 0.2841], ["O", 0.1743, 0.8961, 0.3186], ["O", 0.5214, 0.0791, 0.4665], ["O", 0.3355, 0.1626, 0.3891], ["Ti", 0.9608, 0.2546, 0.7041], ["O", 0.4293, 0.7769, 0.5964], ["O", 0.4756, 0.1252, 0.6062], ["O", 0.7988, 0.7168, 0.7703], ["O", 0.0792, 0.6656, 0.7835], ["O", 0.5311, 0.8128, 0.7926], ["O", 0.6985, 0.3824, 0.2755], ["O", 0.2659, 0.2398, 0.2899], ["Ti", 0.7433, 0.678, 0.6907], ["O", 0.2326, 0.2197, 0.5726], ["Sc", 0.7041, 0.02, 0.4794], ["Sc", 0.1182, 0.0628, 0.4047], ["O", 0.9283, 0.4895, 0.5023], ["O", 0.3429, 0.2641, 0.689], ["O", 0.0581, 0.0444, 0.2209], ["O", 0.8388, 0.233, 0.4633], ["Ti", 0.6921, 0.5061, 0.3216], ["Sc", 0.0052, 0.792, 0.6226], ["O", 0.5327, 0.8366, 0.4591], ["O", 0.6583, 0.2499, 0.38], ["Sc", 0.6075, 0.7543, 0.5958], ["O", 0.3052, 0.761, 0.2497], ["Ti", 0.8846, 0.0153, 0.5902], ["Ti", 0.8284, 0.8456, 0.3401], ["Sc", 0.9466, 0.1158, 0.2615], ["O", 0.7236, 0.651, 0.4799], ["Ti", 0.5081, 0.2343, 0.4225], ["Sc", 0.5606, 0.6675, 0.4565], ["O", 0.7223, 0.9562, 0.6339], ["O", 0.1234, 0.2773, 0.7357], ["O", 0.8918, 0.0054, 0.4363], ["O", 0.1397, 0.7442, 0.4235], ["Sc", 0.898, 0.849, 0.4886], ["Ti", 0.3815, 0.6469, 0.7989], ["O", 0.7289, 0.3459, 0.5828], ["O", 0.4984, 0.9571, 0.6833], ["O", 0.2583, 0.4961, 0.3474], ["O", 0.5217, 0.5111, 0.2956], ["Sc", 0.0089, 0.7878, 0.7532], ["Ti", 0.5686, 0.203, 0.5369], ["Ti", 0.036, 0.7212, 0.3623], ["O", 0.0187, 0.1382, 0.6474], ["O", 0.2752, 0.8981, 0.5338], ["Sc", 0.9292, 0.1869, 0.3984], ["O", 0.0197, 0.4171, 0.3958], ["Sc", 0.7498, 0.5343, 0.5419], ["Ti", 0.3533, 0.9092, 0.294], ["Ti", 0.1253, 0.2989, 0.5926], ["O", 0.0784, 0.6039, 0.3072], ["O", 0.5986, 0.7161, 0.6854], ["O", 0.6812, 0.114, 0.5536], ["O", 0.7266, 0.4315, 0.8026], ["O", 0.1402, 0.2555, 0.4096], ["O", 0.5401, 0.4106, 0.5764], ["O", 0.7583, 0.9443, 0.291], ["O", 0.9537, 0.1714, 0.5471], ["Sc", 0.1011, 0.5935, 0.6993], ["Sc", 0.7001, 0.2126, 0.3044], ["Sc", 0.3637, 0.3751, 0.355], ["O", 0.152, 0.6372, 0.5929], ["O", 0.5601, 0.411, 0.3804], ["O", 0.1213, 0.982, 0.4785], ["Sc", 0.3718, 0.8662, 0.4529], ["O", 0.6377, 0.6251, 0.8817], ["Sc", 0.2044, 0.4642, 0.438], ["O", 0.7469, 0.8858, 0.5319], ["O", 0.1613, 0.7921, 0.6824], ["O", 0.2683, 0.6523, 0.4882], ["O", 0.432, 0.5106, 0.7864], ["Sc", 0.6269, 0.9028, 0.7202], ["O", 0.3911, 0.195, 0.5028], ["H", 0.5184, 0.5611, 0.2625], ["H", 0.1894, 0.3577, 0.2406], ["H", 0.2097, 0.6883, 0.2632], ["H", 0.4186, 0.1241, 0.2222], ["H", 0.2943, 0.6908, 0.8921], ["H", 0.6963, 0.7171, 0.8973], ["H", 0.1108, 0.6335, 0.8157], ["H", 0.2253, 0.0408, 0.7925]]}, "definitions": "The barrier for holes is the channel's valence edge less the insulator's, and that for electrons is the insulator's conduction edge less the channel's. By our own rule, the glass's valence edge passes over one filled level for every 20 anions, which in oxides usually puts it 0.2 to 0.7 eV under the highest, and with nitrogen can put it further. Its conduction edge passes over up to as many empty levels that are spread over fewer than ten atoms.", "run_times": ["r²SCAN and HSE06 on the channel in our DFT code, 2 runs (3 to 12 atoms): 8 to 30 s each on 16 vCPUs (AMD EPYC, Intel Xeon).", "melt, quench and vibrations of the glass with PET-MAD, 6 runs (108 atoms): 1,281 to 2,616 s each on 4 vCPUs (AMD EPYC, Intel Xeon).", "r²SCAN relaxation of the glass in our DFT code, 6 runs (108 atoms): 129 to 663 s each on 16 vCPUs (AMD EPYC, Intel Xeon).", "levels of the glass in our DFT code, once with HSE06 and twice with dielectric-dependent PBE0, 6 runs (108 atoms): 391 to 522 s each on 16 vCPUs (AMD EPYC, Intel Xeon).", "melt and quench of the film with PET-MAD, 16 runs (128 atoms): 1,856 to 2,106 s each on 4 vCPUs (AMD EPYC).", "relaxation of the sheet on the film with PET-MAD and D3, 16 runs (164 atoms): 491 to 1,086 s each on 4 vCPUs (AMD EPYC).", "r²SCAN+rVV10 relaxation of the stack in our DFT code, 16 runs (164 atoms): 78 to 210 s each on 16 vCPUs (AMD EPYC, Intel Xeon)."]}